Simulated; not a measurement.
{"formula": "ZrS2", "space_group": "R-3m", "property": "surface energy and band edges", "of": {"face": "(0 0 0 1)", "termination": "S, with Zr at 1.44 Å, S at 2.88 Å and S at 5.86 Å beneath it as cut"}, "method": {"name": "r²SCAN+rVV10 on a slab, with HSE06 for the band edges that are marked so", "program": "dft", "known_error": "In our tests on ten faces, ionisation energies were on average 0.4 eV off in HSE06 and 0.8 in r²SCAN, and up to 1.1 and 1.7 too low (MgO), and seven faces' affinities 0.3 and 0.4 eV off on average, and up to 0.9 and 1.2; the surface energy is untested."}, "notes": ["Layers, chains or molecules can stay where the learned potential left them, with forces under the limit, so the outer atoms' moves are unsure.", "The cut breaks no bond between nearest neighbours.", "The slab is bare and stoichiometric. A learned potential (PET-OMat) chose its cut and starting positions, from which r²SCAN+rVV10 relaxed it, with its middle held. A reconstruction may have been missed.", "The remaining notes are on the crystal's structure and ground state.", "The gap in r²SCAN+rVV10 is typically 20 to 30% too narrow, by our tests."], "structure": {"cell": {"a": 3.676, "c": 35.553}, "sites": [["Zr", "6c", 0, 0, 0.0824], ["S", "6c", 0, 0, 0.2104], ["S", "6c", 0, 0, 0.3752]], "relaxed_in": "r²SCAN+rVV10", "starting_structure": "a calculated one from the Alexandria database", "slab": {"atoms": 12, "thickness_A": 23.7, "surface_cell": {"a": 3.68, "b": 3.68, "gamma": 120.0}}}, "values": {"surface_energy_J_per_m2": 0.14, "cleavage_energy_meV_per_A2": 17.5, "ionisation_energy_eV": 6.59, "electron_affinity_eV": 5.46, "ionisation_energy_hse06_eV": 6.89, "electron_affinity_hse06_eV": 5.26, "gap_at_face_eV": 1.13, "tensile_surface_stress_averaged_over_directions_N_per_m": 0.0, "outer_atoms_move_out_from_slab_middle_A": {"S": 0.0}}, "measured": ["Measured on ZrS2 (P-3m1): ionisation energy 6.9 eV (single crystal, (001) face, photoemission threshold)."], "ground_state": {"method": "r²SCAN+rVV10", "program": "dft", "energy_above_hull_meV_per_atom": 0, "magnetic_order": "none"}, "notes_on_the_results": {"notes": ["Another cut of this face gives 0.15 J/m²."]}, "run_times": {"this_property": ["The learned potential PET-OMat, first guess at the structure, which DFT may not use (6 atoms): 6 s on 4 vCPUs (AMD EPYC).", "The learned potential PET-OMat, screening and relaxations of candidate slabs (at most 128 atoms, 14 faces): 3.6 min on 16 vCPUs (AMD EPYC).", "r²SCAN+rVV10 relaxation in a fixed cell, 4 runs (25 k-points, cell with vacuum): from 10 s (6 atoms, 3 steps) to 12 s (12 atoms, 2 steps) on 4 vCPUs (Intel Xeon), summing to 43 s.", "r²SCAN+rVV10 single point, 7 runs: from 8 s (6 atoms, 36 k-points, cell with vacuum) to 12 s (12 atoms, 36 k-points, cell with vacuum) on 4 vCPUs (Intel Xeon), summing to 65 s.", "r²SCAN+rVV10 single point with band energies, 4 runs: from 7 s (6 atoms, 64 k-points, bands at 1 k-point) to 22 s (12 atoms, 36 k-points, bands at 16 k-points, cell with vacuum) on 4 vCPUs (Intel Xeon), summing to 57 s.", "HSE06 single point with band energies, 2 runs (6 atoms, 121 k-points): 13 s (bands at 2 k-points) and 14 s (bands at 1 k-point) on 16 vCPUs (AMD EPYC).", "HSE06 single point, 2 runs (6 atoms, 16 k-points, cell with vacuum): 7 to 9 s each on 16 vCPUs (Intel Xeon).", "Together these used 80 vCPU-minutes.", "These runs were for 2 cuts of its faces together."]}}